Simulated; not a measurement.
{"formula": "Mg3ZnS4", "space_group": "P-43m", "property": "Seebeck coefficient against doping and temperature", "of": {"carriers": "holes"}, "method": {"name": "Boltzmann equation at a constant relaxation time, on r²SCAN's bands with spin–orbit coupling", "program": "The DFT code and BoltzTraP2 26.3.1"}, "notes": ["BoltzTraP2 interpolated the bands from 83 k-points that symmetry leaves distinct, and misses further points near the edges by about 3 meV.", "Each mass is that of one parabolic band with as many holes and the same conductivity or Seebeck coefficient.", "While one sign of carrier conducts, the coefficient depends on how the relaxation time changes with energy, and not on its length. The second set of values has scattering in proportion to the density of states, which in doped crystals missed measurements by more, nearly always falling short, and sometimes had the wrong sign.", "Doping only moves the Fermi level in the static crystal's bands, which is crude at 10²¹ per cm³. Phonon drag and polarons are left out, and whether the crystal can be so doped or so heated isn't calculated.", "The remaining notes are on the crystal's structure and ground state.", "The gap in r²SCAN is typically 20 to 30% too narrow, by our tests."], "caution": "Some of these results are doubtful; see the notes after them.", "structure": {"cell": {"a": 5.594}, "sites": [["Mg", "3c", 0, 0.5, 0.5], ["Zn", "1a", 0, 0, 0], ["S", "4e", 0.2437, 0.2437, 0.2437]], "relaxed_in": "r²SCAN", "starting_structure": "a calculated one from the Alexandria database"}, "values": {"net_doping_per_cm3": [1e+18, 1e+19, 1e+20, 1e+21], "seebeck_coefficient_microvolt_per_K": {"300 K": [666, 469, 278, 117], "600 K": [769, 570, 374, 187], "900 K": [817, 619, 421, 227]}, "seebeck_coefficient_with_scattering_by_density_of_states_microvolt_per_K": {"300 K": [583, 386, 204, 79], "600 K": [702, 504, 310, 139], "900 K": [760, 562, 365, 178]}, "conductivity_over_relaxation_time_1e18_per_ohm_m_s": {"300 K": [0.017, 0.17, 1.7, 18], "600 K": [0.018, 0.18, 1.8, 18], "900 K": [0.017, 0.17, 1.7, 17]}, "fermi_level_below_the_valence_band_top_eV": {"300 K": [-0.13, -0.07, 0.0, 0.1], "600 K": [-0.32, -0.2, -0.08, 0.07], "900 K": [-0.53, -0.35, -0.17, 0.03]}, "conductivity_mass_in_electron_masses": {"300 K": [1.6, 1.6, 1.6, 1.6], "600 K": [1.6, 1.6, 1.6, 1.6], "900 K": [1.7, 1.7, 1.7, 1.7]}, "seebeck_mass_in_electron_masses": {"300 K": [3.8, 3.8, 4.0, 4.4], "600 K": [4.2, 4.2, 4.2, 4.3], "900 K": [4.1, 4.1, 4.1, 4.0]}, "highest_power_factor_over_relaxation_time_1e10_W_per_m_K2_s": {"300 K": 24, "600 K": 62, "900 K": 87}, "doping_at_that_power_factor_per_cm3": {"300 K": 1e+21, "600 K": 1e+21, "900 K": 1e+21}, "seebeck_coefficient_at_that_power_factor_microvolt_per_K": {"300 K": 117, "600 K": 187, "900 K": 227}, "gap_of_these_bands_eV": 3.55}, "ground_state": {"method": "r²SCAN", "program": "dft", "energy_above_hull_meV_per_atom": 35, "magnetic_order": "none"}, "notes_on_the_results": {"notes": ["The bands have a gap of 3.55 eV, against a gap of 3.58 eV without spin–orbit coupling.", "Within 0.3 eV of their top, the valence bands have maxima at Γ (one valley, shared by 2 bands) and at Γ (one valley, 0.07 eV lower).", "The highest power factor is sought among the dopings of 10¹⁷ to 10²¹ per cm³ that give the coefficient the carriers' own sign, and leave the Fermi level within 0.5 eV of the gap. At 300, 600 and 900 K it is still rising at one of those limits."], "on_the_method": {"known_error": "In our only tests with gaps over 1 eV in r²SCAN, on three oxides and TiCoSb, whose gaps reach 2.2 eV, it fell short of all 14 measured coefficients, typically by a third."}}, "run_times": {"this_property": ["r²SCAN+SOC single point with band energies (8 atoms, 54 k-points, bands at 19 k-points): 17 s on 4 vCPUs (AMD EPYC).", "r²SCAN+SOC single point with band energies, 2 runs (8 atoms, 54 k-points): 10 s (bands at 33 k-points) and 14 s (bands at 59 k-points) on 16 vCPUs (AMD EPYC).", "BoltzTraP2, band interpolation and Boltzmann transport (8 atoms, 24 bands, 83 irreducible k-points): 9 s on 4 vCPUs (AMD EPYC).", "BoltzTraP2, band interpolation and search for valleys (8 atoms, 24 bands, 83 irreducible k-points): 3 s on 4 vCPUs (AMD EPYC).", "Together these used 8.3 vCPU-minutes."]}}